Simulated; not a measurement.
{"formula": "ZnSnSbAs", "space_group": "R3m", "property": "Seebeck coefficient against doping and temperature", "of": {"carriers": "holes"}, "method": {"name": "Boltzmann equation at a constant relaxation time, on r²SCAN's bands with spin–orbit coupling and without rVV10", "program": "The DFT code and BoltzTraP2 26.3.1", "known_error": "In our tests on six undoped semimetals at 300 K, it had the wrong sign in four, and missed the measured coefficients by 9 to 177 μV/K. In later tests with the DFT code on ScAs and WSi₂, whose bands overlap by over 1 eV, it had the right signs, and missed their small coefficients by up to 7 μV/K. In our tests on 18 doped crystals with gaps under 1 eV in r²SCAN, it missed 76 measured coefficients by 24 μV/K in the median, and nine in ten by under 100."}, "notes": ["BoltzTraP2 interpolated the bands from 412 k-points that symmetry leaves distinct, and misses further points near the edges by about 2 meV.", "Each mass is that of one parabolic band with as many holes and the same conductivity or Seebeck coefficient. Those are of the holes alone, and count the undoped crystal's own among them.", "The values without an axis are for grains of all orientations side by side.", "While one sign of carrier conducts, the coefficient depends on how the relaxation time changes with energy, and not on its length. The second set of values has scattering in proportion to the density of states, which in doped crystals missed measurements by more, nearly always falling short, and sometimes had the wrong sign. Among undoped semimetals it had the measured sign in CoSi, NbP, NbAs, TaAs and ScAs, but on r²SCAN's bands not in Fe₂VAl.", "Doping only moves the Fermi level in the static crystal's bands, which is crude at 10²¹ per cm³. Phonon drag and polarons are left out, and whether the crystal can be so doped or so heated isn't calculated."], "caution": "Some of these results are doubtful; see the notes after them.", "values": {"net_doping_per_cm3": [1e+18, 1e+19, 1e+20, 1e+21], "seebeck_coefficient_microvolt_per_K": {"300 K": [-31, 73, 74, null], "600 K": [-57, -8, 124, null], "900 K": [-58, -36, 116, null]}, "seebeck_coefficient_with_scattering_by_density_of_states_microvolt_per_K": {"300 K": [11, 10, 22, null], "600 K": [-30, -18, 28, null], "900 K": [-45, -39, 14, null]}, "seebeck_coefficient_by_axis_microvolt_per_K": {"a": {"300 K": [16, 87, 73, null], "600 K": [-9, 38, 126, null], "900 K": [-13, 11, 133, null]}, "c": {"300 K": [-191, -32, 81, null], "600 K": [-178, -151, 113, null], "900 K": [-166, -156, 34, null]}}, "conductivity_over_relaxation_time_1e18_per_ohm_m_s": {"300 K": [1.3, 1.6, 7.7, null], "600 K": [3.5, 3.3, 7.7, null], "900 K": [6.7, 6.6, 8.8, null]}, "conductivity_over_relaxation_time_by_axis_1e18_per_ohm_m_s": {"a": {"300 K": [1.5, 2.1, 10, null], "600 K": [3.7, 3.8, 10, null], "900 K": [7.1, 7.1, 11, null]}, "c": {"300 K": [0.86, 0.57, 3.0, null], "600 K": [2.9, 2.4, 3.1, null], "900 K": [6.0, 5.5, 4.4, null]}}, "undoped_seebeck_coefficient_microvolt_per_K": {"300 K": -47, "600 K": -62, "900 K": -61}, "undoped_seebeck_coefficient_with_scattering_by_density_of_states_microvolt_per_K": {"300 K": 8, "600 K": -31, "900 K": -46}, "undoped_seebeck_coefficient_by_axis_microvolt_per_K": {"a": {"300 K": 1, "600 K": -15, "900 K": -15}, "c": {"300 K": -197, "600 K": -180, "900 K": -167}}, "undoped_conductivity_over_relaxation_time_1e18_per_ohm_m_s": {"300 K": 1.3, "600 K": 3.5, "900 K": 6.8}, "undoped_conductivity_over_relaxation_time_by_axis_1e18_per_ohm_m_s": {"a": {"300 K": 1.5, "600 K": 3.7, "900 K": 7.1}, "c": {"300 K": 0.95, "600 K": 3.0, "900 K": 6.1}}, "undoped_carriers_of_each_sign_per_cm3": {"300 K": 4.1e+18, "600 K": 1.5e+19, "900 K": 3.2e+19}, "fermi_level_below_the_valence_band_top_eV": {"300 K": [0.04, 0.08, 0.21, null], "600 K": [0.04, 0.06, 0.19, null], "900 K": [0.04, 0.05, 0.16, null]}, "conductivity_mass_in_electron_masses": {"300 K": [0.18, 0.22, 0.37, null], "600 K": [0.29, 0.3, 0.37, null], "900 K": [0.36, 0.36, 0.39, null]}, "seebeck_mass_in_electron_masses": {"300 K": [0.2, 0.24, 0.55, null], "600 K": [0.37, 0.39, 0.58, null], "900 K": [0.53, 0.54, 0.62, null]}, "highest_power_factor_over_relaxation_time_1e10_W_per_m_K2_s": {"300 K": 4.8, "600 K": 17, "900 K": 30}, "doping_at_that_power_factor_per_cm3": {"300 K": 3e+20, "600 K": 3e+20, "900 K": 5e+20}, "seebeck_coefficient_at_that_power_factor_microvolt_per_K": {"300 K": 52, "600 K": 85, "900 K": 103}, "with_a_coefficient_of_at_least_100_microvolt_per_K": {"highest_power_factor_over_relaxation_time_1e10_W_per_m_K2_s": {"600 K": 16}, "doping_at_that_power_factor_per_cm3": {"600 K": 2e+20}, "seebeck_coefficient_at_that_power_factor_microvolt_per_K": {"600 K": 100}}, "overlap_of_these_bands_eV": 0.02}, "structure": {"cell": {"a": 4.262, "c": 21.247}, "sites": [["Zn", "3a", 0, 0, 0], ["Sn", "3a", 0, 0, 0.4716], ["Sb", "3a", 0, 0, 0.8686], ["As", "3a", 0, 0, 0.3502]], "relaxed_in": "r²SCAN+rVV10", "starting_structure": "a calculated one from the Alexandria database"}, "ground_state": {"method": "r²SCAN+rVV10", "program": "dft", "energy_above_hull_meV_per_atom": 40, "magnetic_order": "none"}, "notes_on_the_results": {"notes": ["The undoped crystal's own electrons and holes change the coefficient by 10 μV/K or more up to 10¹⁹ per cm³ at 300 K, up to 10²⁰ at 600 K and up to 10²⁰ at 900 K, and the second set's often at heavier doping and lower temperature too. Those values, of which some even have their sign reversed, hang on the overlap, and on giving electrons and holes the same relaxation time. r²SCAN can close a real gap. HSE06 gives these bands a gap of 0.24 eV.", "The bands have an overlap of 0.02 eV, against a gap of 0.13 eV without spin–orbit coupling. A narrow gap or an overlap can change much with the method, and these results with it.", "Within 0.3 eV of their top, the valence bands have maxima at Γ (one valley) and at Γ (one valley, 0.24 eV lower).", "The undoped values hang on the overlap, and the coefficient above all on the assumption that electrons and holes have the same relaxation time. At 300 K the two sets disagree even in its sign, so the bands alone don't settle it.", "A null Seebeck coefficient at one doping is where the Fermi level would lie over 0.5 eV beyond the overlap, which wasn't calculated.", "The highest power factor is sought among the dopings of 10¹⁷ to 10²¹ per cm³ that give the coefficient the carriers' own sign, and leave the Fermi level within 0.5 eV of the overlap. At 300 and 600 K its coefficient is under 100 μV/K in size, so the carriers' own conduction of heat would leave a poor thermoelectric.", "The remaining notes are on the crystal's structure and ground state.", "In r²SCAN+rVV10, a gap as narrow as this crystal's is often half the real one, or less."]}, "run_times": {"this_property": ["r²SCAN single point, 2 runs (4 atoms): 4 s (108 k-points) and 7 s (392 k-points) on 4 vCPUs (AMD EPYC).", "r²SCAN single point with band energies, 4 runs (4 atoms, 242 k-points): from 6 s (bands at 15 k-points) to 16 s (bands at 150 k-points) on 4 vCPUs (AMD EPYC), summing to 35 s.", "r²SCAN+SOC single point with band energies (4 atoms, 196 k-points, bands at 48 k-points): 18 s on 4 vCPUs (AMD EPYC).", "r²SCAN+SOC single point with band energies, 3 runs (4 atoms, 196 k-points): from 11 s (bands at 122 k-points) to 18 s (bands at 162 k-points) on 16 vCPUs (AMD EPYC), summing to 46 s.", "BoltzTraP2, band interpolation and Boltzmann transport (4 atoms, 12 bands, 412 irreducible k-points): 20 s on 4 vCPUs (Intel Xeon).", "BoltzTraP2, band interpolation and search for valleys (4 atoms, 12 bands, 412 irreducible k-points): 18 s on 4 vCPUs (Intel Xeon).", "Together these used 19 vCPU-minutes."]}}